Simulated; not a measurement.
{"formula": "CdInPS", "space_group": "R3m", "property": "pair of antisites", "of": {"defect": "Cd and In on each other's sites", "charge": 0}, "method": {"name": "r²SCAN+rVV10 supercell, relaxed in a fixed cell", "program": "dft", "known_error": "It wasn't checked against measurement; in our tests larger cells changed it by up to 0.52 eV, and may change it by more where the two atoms aren't neighbours or leave their sites."}, "notes": ["Two nearby atoms of unlike elements, from among Cd and In, were exchanged in a supercell of 64 atoms that repeats every 11.7 Å, and all atoms were relaxed in the fixed cell.", "Only the neutral defect was calculated, though in a crystal with a gap a charged one may cost less.", "The remaining notes are on the crystal's structure and ground state.", "The gap in r²SCAN+rVV10 is typically 20 to 30% too narrow, by our tests."], "values": {"energy_to_exchange_two_nearby_atoms_eV": 0.59}, "structure": {"cell": {"a": 4.148, "c": 20.371}, "sites": [["Cd", "3a", 0, 0, 0], ["In", "3a", 0, 0, 0.4966], ["P", "3a", 0, 0, 0.1242], ["S", "3a", 0, 0, 0.6208]], "relaxed_in": "r²SCAN+rVV10", "starting_structure": "a calculated one, made by putting other elements into a structure from the Materials Project or the Crystallography Open Database and relaxing it with the learned potential PET-OMat"}, "ground_state": {"method": "r²SCAN+rVV10", "program": "dft", "energy_above_hull_meV_per_atom": 12, "magnetic_order": "none"}, "notes_on_the_results": {"notes": ["The cheapest pair is Cd–In (4.10 Å), whose exchange takes 0.59 eV.", "The mean distance to the atoms that were nearest to each site goes from 2.56 to 2.52 Å with In on Cd's site (1 P and 3 S) and from 2.52 to 2.53 Å with Cd on In's site (3 P and 1 S).", "The crystal's gap in r²SCAN+rVV10 is 1.14 eV, and the swap leaves no level deep in it, and no free electrons or holes.", "A learned potential (PET-OMat) gave DFT its first guesses, and found no other low minimum by pushing the atoms around this pair, leaving aside any in which it goes back. Also relaxed: Cd–In (4.21 Å), at the same energy."]}, "run_times": {"this_property": ["The learned potential PET-OMat, relaxations of a supercell with an antisite pair (64 atoms, 2 defect positions): 22 s on 16 vCPUs (Intel Xeon).", "r²SCAN+rVV10 relaxation in a fixed cell, 3 runs (64 atoms, 4 k-points): from 14 s (5 steps) to 39 s (4 steps) on 16 vCPUs, summing to 88 s.", "r²SCAN+rVV10 single point, 6 runs (64 atoms): from 16 s (4 k-points, spin-polarised) to 74 s (3×3×3 k-mesh) on 16 vCPUs, summing to 4.2 min.", "r²SCAN+rVV10 single point (4 atoms, 432 k-points): 8 s on 4 vCPUs (Intel Xeon).", "r²SCAN+rVV10 single point (4 atoms, 64 k-points): 5 s on 4 vCPUs (Intel Xeon 6975P-C).", "Together these used 97 vCPU-minutes.", "Its runs, timed or not, include those on the perfect crystal."]}}